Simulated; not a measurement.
{"formula": "Fe3O3(PO4)", "space_group": "R3m", "property": "electronic permittivity and Born charges", "method": {"name": "HSE06 perturbation theory, with the ions held, on the structure from r²SCAN+U (U = 2.5 eV on Fe), in its magnetic order", "program": "dft", "known_error": "In our tests of HSE06 on 15 magnetic insulators, beside four in which it gave no value or didn't finish, the electronic permittivity was typically 6% from the measured one, and no crystal's mean error was much over 10%, except in two compounds of Eu, whose values were 20 and 51% too high."}, "notes": ["The indices and the reflectance, at normal incidence, hold well below the gap and above the vibrations, and the polarisability is by Clausius and Mossotti's relation. A single permittivity is a mean over directions, and the single index and the reflectance follow from the mean electronic permittivity. The principal indices are listed lowest first, and the birefringence is their spread.", "Tensors have x along a and y in the plane of a and b, and a Born tensor is that of the atom at its site's listed position, with a row for each direction of the field. An element's sites are numbered in the structure's order.", "The structure's stability wasn't tested in HSE06.", "The remaining notes are on the crystal's structure and ground state.", "In our tests on oxides, the gap in r²SCAN with a U missed measured ones by 0.5 eV on average, and was about as often too wide as too narrow.", "r²SCAN+U can choose the wrong magnetic order, or give one to a crystal that really has none."], "values": {"electronic_permittivity": 4.14, "refractive_index": 2.04, "principal_refractive_indices": [2.019, 2.019, 2.069], "birefringence": 0.05, "reflectance_below_the_gap": 0.116, "electronic_polarisability_Å3_per_formula_unit": 15.6, "electronic_permittivity_tensor": [[4.08, 0, 0], [0, 4.08, 0], [0, 0, 4.28]], "born_charges_e": [{"site": "Fe", "mean": 3.61, "tensor": [[3.82, -0.47, -0.26], [-0.47, 3.28, 0.15], [-0.29, 0.17, 3.72]]}, {"site": "P", "mean": 4.46, "tensor": [[4.4, 0, 0], [0, 4.4, 0], [0, 0, 4.57]]}, {"site": "O1", "mean": -2.31, "tensor": [[-1.76, 0, 0], [0, -1.76, 0], [0, 0, -3.41]]}, {"site": "O2", "mean": -2.26, "tensor": [[-2.05, -0.34, 0.88], [-0.34, -2.44, -0.51], [0.93, -0.54, -2.27]]}, {"site": "O3", "mean": -2.07, "tensor": [[-2.66, 0.83, -0.87], [0.83, -1.7, 0.5], [-0.85, 0.49, -1.83]]}]}, "structure": {"cell": {"a": 8.03, "c": 6.871}, "sites": [["Fe", "9b", 0.1298, 0.8702, 0], ["P", "3a", 0, 0, 0.5922], ["O", "3a", 0, 0, 0.8223], ["O", "9b", 0.2066, 0.7934, 0.7745], ["O", "9b", 0.2283, 0.7717, 0.1966]], "relaxed_in": "r²SCAN+U (U = 2.5 eV on Fe)", "starting_structure": "a measured one from the Crystallography Open Database"}, "ground_state": {"method": "r²SCAN+U", "program": "dft", "energy_above_hull_meV_per_atom": 6, "magnetic_order": "antiferromagnetic"}, "run_times": {"this_property": ["HSE06 single point (22 atoms, 3×3×3 k-mesh, spin-polarised): 32 s on 16 vCPUs (AMD EPYC).", "HSE06 DFPT permittivity and Born charges with their ground state (22 atoms, 3×3×3 k-mesh, spin-polarised): 4.6 min on 32 vCPUs (AMD EPYC).", "Together these used 2.6 vCPU-hours."]}}